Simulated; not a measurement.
{"formula": "Ca2InAlS5", "space_group": "Cmc2_1", "property": "piezoelectric response", "method": {"name": "r²SCAN, from the Berry phases and stresses of strained cells, the Born charges and the vibrations at Γ, at 0 K", "program": "dft", "known_error": "In our tests of r²SCAN on three crystals like wurtzite, d₃₃ was 2 to 20% from the measured one, and a soft crystal's coefficients, or those whose electrons' and atoms' parts largely cancel, can be much further off."}, "notes": ["The coefficients are the independent ones of one domain, in Voigt's notation, with x along a and y in the plane of a and b. e is for a held strain, and d for a free crystal. Both change sign in the inverted crystal.", "The remaining notes are on the crystal's structure and ground state.", "The gap in r²SCAN is typically 20 to 30% too narrow, by our tests."], "caution": "Some of these results are doubtful; see the notes after them.", "structure": {"cell": {"a": 3.785, "b": 17.015, "c": 12.076}, "sites": [["Ca", "4a", 0, 0.106, 0], ["Ca", "4a", 0, 0.1275, 0.3491], ["In", "4a", 0, 0.2147, 0.634], ["Al", "4a", 0, 0.4409, 0.2347], ["S", "4a", 0, 0.045, 0.6301], ["S", "4a", 0, 0.2824, 0.987], ["S", "4a", 0, 0.3127, 0.284], ["S", "4a", 0, 0.3609, 0.6675], ["S", "4a", 0, 0.4981, 0.8955]], "relaxed_in": "r²SCAN", "starting_structure": "a calculated one from the Alexandria database"}, "values": {"largest_longitudinal_e_C_per_m2": 0.74, "largest_longitudinal_d_pC_per_N": 9.4, "largest_shear_d_pC_per_N": 13.5, "size_of_hydrostatic_d_pC_per_N": 12.4, "largest_longitudinal_g_mV_m_per_N": 59.7, "largest_thickness_coupling_k2_percent": 4.8, "largest_shear_thickness_coupling_k2_percent": 3.2, "largest_clamped_film_e31f_C_per_m2": 0.18, "largest_harvesting_figure_GPa": 0.23, "e_C_per_m2": {"e15": 0.2, "e24": 0.36, "e31": 0.26, "e32": 0.69, "e33": 0.66}, "d_pC_per_N": {"d15": 5.9, "d24": 13.5, "d31": -0.7, "d32": 5.4, "d33": 7.7}, "elastic_constants_GPa": {"C11": 131, "C12": 34.0, "C13": 21.3, "C22": 66.8, "C23": 45.6, "C33": 55.5, "C44": 26.7, "C55": 33.8, "C66": 31.1}}, "ground_state": {"method": "r²SCAN", "program": "dft", "energy_above_hull_meV_per_atom": 37, "magnetic_order": "none"}, "notes_on_the_results": {"notes": ["The longitudinal e is largest in size along (x, y, z) = (0.00, 0.61, 0.79), at +0.74 C/m². Of that, −0.11 comes from the electrons with the atoms held, and +0.85 from the atoms' shifts.", "A plate's most nearly longitudinal thickness vibration has a coupling k² of up to 4.8%, with the plate's normal along c. Along it, the static permittivity with the cell held is 17.4, and the stiffness against stretching is 56 GPa. A shear thickness vibration's k² is up to 3.2%, with the normal along b. Its motion is along (x, y, z) = (0.00, 0.00, 1.00), with an e of 0.36 C/m² in size and a stiffness at zero field of 26.7 GPa. The static permittivity along that normal is 16.7.", "In a film that its substrate holds in the plane, the transverse coefficient e₃₁,f, which is the charge on its faces for a stretch in the plane, is up to 0.18 C/m² in size, with the film's normal along (x, y, z) = (0.74, 0.15, 0.65). With that normal, e₃₁,f is +0.18 C/m² for a stretch along (x, y, z) = (−0.45, 0.84, 0.31), against +0.15 for one across that. Of the +0.18, −0.15 comes from the electrons with the atoms held, and +0.33 from the atoms' shifts, to which the vibration at 107 cm⁻¹ (54% S, 30% Ca and 14% Al, by kinetic energy) gives +0.22. The harvesting figure e₃₁,f²/ε is up to 0.23 GPa, with the normal along (x, y, z) = (0.76, 0.16, 0.63), where the film's relative permittivity is 15.9.", "In size, the largest longitudinal d is 9.4 pC/N, along (x, y, z) = (0.00, 0.66, 0.75). The largest voltage coefficient g of a plate with electrodes on its faces, which is d over the free crystal's permittivity, both along its normal, is 59.7 mV m/N, along (x, y, z) = (0.00, 0.68, 0.73). The largest shear coefficient of any cut is 13.5 pC/N in size, with the field along b, and the shear in a plane that contains the field. The hydrostatic coefficient, which is the polarisation that an equal pressure on all sides gives, is 12.4 pC/N in size. For a field along the polar axis, in whichever sense gives the larger result, the least of the three principal strain coefficients is −0.7 pC/N. That is no further from zero than its error of 0.8 pC/N, so its sign isn't settled."]}, "run_times": {"this_property": ["r²SCAN DFPT Γ-point phonons, permittivity and Born charges with their ground state (18 atoms, 81 k-points, further k-points of its own for the field's response): 80 s on 16 vCPUs (AMD EPYC).", "r²SCAN single point with Berry-phase polarisation (18 atoms, 98 k-points): 67 s on 4 vCPUs (Intel Xeon).", "r²SCAN single point with Berry-phase polarisation, 6 runs (18 atoms, 98 k-points): 8 to 34 s each on 16 vCPUs, summing to 1.9 min.", "Together these used 57 vCPU-minutes."]}}